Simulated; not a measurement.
{"formula": "Ga3Sn", "space_group": "I4/mmm", "property": "orbital make-up of the electronic states", "method": {"name": "r²SCAN, with Löwdin's projections of the states", "program": "our DFT code", "known_error": "In our tests on 61 crystals, our DFT code and VASP agreed within 0.05 eV on a centre and 1 point on a share nine times in ten, but another choice of orbitals often changes a share by 10 to 60% of itself, and typically moves a centre by 0.1 eV, or by 0.3 for an early metal's d and 0.7 for a metal's p."}, "notes": ["Our DFT code projects the states on free atoms' orbitals, made orthogonal by Löwdin's method, and our own script averages over energy, so counts and shares are approximate.", "A shell's centre is the mean energy of the middle 80% of its filled states, over all its element's atoms, and its marks are the means around their 10% and 90% points. Its count includes its share of the bonds, so a formally empty shell has one too.", "Energies are from the Fermi level, and states are counted down to −17 eV. A shell may have gaps between its marks, so its centre is a mean and needn't be a level. Weight in a distant band can pull a mark far out, and the centre too.", "Densities of states are of both spins, and are converged to about 5%, except beside narrow peaks and in dips. Those at the Fermi level are averaged over about 0.1 eV, so beside a steep edge they take in its tail.", "The rest of the states lies in shells that aren't named, such as most elements' outer s, or in no orbital, as between the atoms.", "These states are calculated without spin–orbit coupling, which would split Sn 5p.", "The remaining notes are on the crystal's structure and ground state.", "r²SCAN puts grey tin, the reference for Sn, about 0.1 eV per atom too far below white tin, the metal (against the real difference in Mehl et al., arXiv:2010.07168). So a metal's formation energy can be about 0.1 eV too high for each Sn atom, as our fit to measured intermetallics also finds, with a wide scatter. That changes its energy above the hull only where elemental Sn is a competing phase."], "values": {"filled_shells": {"Ga 4s": {"electrons_per_atom": 1.4, "centre_eV": -5.07, "lower_mark_eV": -9.5, "upper_mark_eV": -1.1}, "Ga 4p": {"electrons_per_atom": 1.7, "centre_eV": -4.19, "lower_mark_eV": -9.4, "upper_mark_eV": -0.7}, "Sn 5s": {"electrons_per_atom": 1.4, "centre_eV": -6.61, "lower_mark_eV": -10.5, "upper_mark_eV": -1.8}, "Sn 5p": {"electrons_per_atom": 2.2, "centre_eV": -3.83, "lower_mark_eV": -8.5, "upper_mark_eV": -0.7}}, "states_at_the_fermi_level_per_eV_per_atom": 0.41, "mean_states_per_eV_per_atom_in_ranges_from_the_fermi_level": {"−1.5 to 0 eV": 0.41, "−0.3 to 0 eV": 0.39, "0 to 0.3 eV": 0.42, "0 to 1.5 eV": 0.42}, "shares_at_the_fermi_level_percent": {"Ga 4p": 49, "Sn 5p": 22, "Ga 4s": 22, "Sn 5s": 5, "the rest": 3}, "states_at_the_fermi_level_per_eV_per_atom_of_its_element": {"Ga 4s": 0.12, "Ga 4p": 0.26, "Sn 5s": 0.079, "Sn 5p": 0.36}}, "structure": {"cell": {"a": 4.108, "c": 9.794}, "sites": [["Ga", "2a", 0, 0, 0], ["Ga", "4d", 0, 0.5, 0.25], ["Sn", "2b", 0, 0, 0.5]], "relaxed_in": "r²SCAN", "starting_structure": "a calculated one from the Alexandria database"}, "ground_state": {"method": "r²SCAN", "program": "our DFT code", "energy_above_hull_meV_per_atom": 197, "magnetic_order": "none"}, "notes_on_the_results": {"notes": ["Within 1.5 eV of the Fermi level the density of states, per eV and atom and averaged over about 0.1 eV, is highest (0.47) at −1.40 eV. Within 1.5 eV of the Fermi level it is lowest (0.37) at −0.35 eV."]}, "run_times": {"this_property": ["Our DFT code, r²SCAN single point with density of states (4 atoms, 9×9×9 k-mesh, 17×17×17 k-mesh for the density of states): 38 s on 4 vCPUs (Intel Xeon)."]}}